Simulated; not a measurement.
{"formula": "As2Te2S", "space_group": "P-1", "property": "dielectric response", "method": {"name": "r²SCAN perturbation theory for the field, and r²SCAN+rVV10 finite displacements for the vibrations, at 0 K", "program": "dft", "known_error": "In our tests against measurements, in r²SCAN, electronic permittivities of main-group and closed-shell compounds were typically 4% too high (65 crystals), and static ones under 20 were 4% off (85, mostly measured at room temperature)."}, "notes": ["In our tests on crystals that have gaps under 1.5 eV and no Pb or Bi, the electronic permittivity was up to 40% off.", "The indices and the reflectance, at normal incidence, hold well below the gap and above the vibrations, and the polarisability is by Clausius and Mossotti's relation. A single permittivity is a mean over directions, and the single index and the reflectance follow from the mean electronic permittivity. The principal indices are listed lowest first, and the birefringence is their spread.", "Tensors have x along a and y in the plane of a and b, and a Born tensor is that of the atom at its site's listed position, with a row for each direction of the field. An element's sites are numbered in the structure's order.", "The listed frequencies are harmonic, at Γ and transverse, with each degenerate set given once. Stability away from Γ wasn't calculated.", "The values leave out spin–orbit coupling."], "caution": "Some of these results are doubtful; see the notes after them.", "values": {"static_permittivity": 13.7, "electronic_permittivity": 11.4, "ionic_permittivity": 2.32, "refractive_index": 3.37, "principal_refractive_indices": [3.059, 3.421, 3.619], "birefringence": 0.56, "reflectance_below_the_gap": 0.295, "electronic_polarisability_Å3_per_formula_unit": 27.4, "static_permittivity_tensor": [[13.5, 0, -1.1], [0, 17.0, -1.1], [-1.1, -1.1, 10.6]], "electronic_permittivity_tensor": [[11.8, 0.4, -0.88], [0.4, 12.6, -0.67], [-0.88, -0.67, 9.76]], "born_charges_e": [{"site": "As1", "mean": 1.65, "tensor": [[1.32, -0.18, -0.31], [0.34, 2.44, -0.47], [-0.12, -0.33, 1.19]]}, {"site": "As2", "mean": 2.21, "tensor": [[1.96, -0.03, -0.85], [-0.35, 3.08, 0.1], [-0.64, 0.02, 1.59]]}, {"site": "Te1", "mean": -1.28, "tensor": [[-1.85, 0.03, 0.27], [0.11, -1.38, 0.2], [0.53, 0.16, -0.6]]}, {"site": "Te2", "mean": -0.82, "tensor": [[-0.52, -0.32, 0.23], [-0.35, -1.4, 0.48], [0.28, 0.27, -0.55]]}, {"site": "S", "mean": -1.76, "tensor": [[-0.91, 0.49, 0.67], [0.25, -2.74, -0.31], [-0.06, -0.11, -1.64]]}], "infrared_active_frequencies_cm-1": [47, 75, 82, 87, 108, 146, 177, 184, 199, 219, 305, 358], "permittivity_that_each_adds": [0.24, 0.52, 0.01, 0.06, 0.11, 0.04, 0.39, 0.18, 0.24, 0.05, 0.25, 0.23], "other_optical_frequencies_cm-1": [37, 47, 52, 56, 67, 81, 93, 116, 154, 180, 187, 191, 212, 308, 363], "highest_polar_longitudinal_frequency_cm-1": 370}, "structure": {"cell": {"a": 6.094, "b": 6.685, "c": 7.64, "alpha": 80.08, "beta": 79.14, "gamma": 77.26}, "sites": [["As", "2i", 0.0673, 0.2429, 0.2349], ["As", "2i", 0.3547, 0.7342, 0.1245], ["Te", "2i", 0.2194, 0.2193, 0.8892], ["Te", "2i", 0.399, 0.3708, 0.3314], ["S", "2i", 0.2, 0.9068, 0.361]], "relaxed_in": "r²SCAN+rVV10", "starting_structure": "a calculated one from the Alexandria database"}, "ground_state": {"method": "r²SCAN+rVV10", "program": "dft", "energy_above_hull_meV_per_atom": 59, "magnetic_order": "none"}, "notes_on_the_results": {"notes": ["The least direct gap is only 0.59 eV in r²SCAN+rVV10, whose gaps are usually too narrow, so the electronic permittivity and the figures that grow with it may be too large. In our tests r²SCAN's ε∞ was 7% above measurement in GaAs, but 29% in Cu₂O, whose band edge has d states.", "Of the 2.32 that the ions add to the mean permittivity, 0.52 comes from the vibration at 75 cm⁻¹ (kinetic energy 76% Te and 22% As), 0.39 from that at 177 cm⁻¹ (62% As and 38% Te) and 0.25 from that at 305 cm⁻¹ (76% S and 23% As). The lowest vibration that adds 0.1 or more is at 47 cm⁻¹ (80% Te and 16% As), and adds 0.24. The polar vibrations' mean frequency, weighted by what each adds and taken over inverse squares, is 95 cm⁻¹.", "The lowest optical vibration's kinetic energy is 69% Te and 26% As, and the highest one's 78% S and 22% As.", "The structure's symmetry forbids piezoelectricity.", "The remaining notes are on the crystal's structure and ground state.", "The crystal's relaxation moved far from the starting structure.", "Another structure of this formula, one built by analogy with a form of Bi₂Te₂S, in space group R-3m, whose strongest bonds, judged by their lengths, form layers, lies 28 meV per atom below the crystal.", "In r²SCAN+rVV10, a gap as narrow as this crystal's is often half the real one, or less."]}, "run_times": {"this_property": ["r²SCAN+rVV10 finite-difference Γ-point phonons with their ground state (10 atoms, 144 k-points): 6.5 min on 16 vCPUs (Intel Xeon).", "r²SCAN DFPT permittivity and Born charges with their ground state (10 atoms, 144 k-points, 360-point k-mesh for the density and further k-points of its own for the field's response): 3.8 min on 16 vCPUs (AMD EPYC).", "Together these used 2.8 vCPU-hours."]}}